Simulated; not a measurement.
{"formula": "SnSe", "space_group": "Cmcm", "property": "one free layer's structure and bands, and the energy to peel it off the crystal", "method": {"name": "r²SCAN+rVV10, with HSE06 for the gap that is marked so", "program": "dft", "known_error": "In our tests its exfoliation energies lay within the wide scatter of measurements for three crystals and 35% under the one measurement for a fourth, the gaps of 11 monolayers were on average a fifth narrower than tunnelling spectra give on a substrate (which itself narrows them), and the ionisation energies of three dichalcogenides were within 0.15 eV of the usual values on a substrate, so that with the narrow gaps their affinities came out 0.4 to 0.6 eV too large, while wide-gap BN's ionisation energy was 1.5 eV too small. Those tests were all without HSE06."}, "notes": ["X lies along the layer's a, and Y along its b.", "The layer's other figures leave out spin–orbit coupling.", "The layer was relaxed with about 14 Å of vacuum between its images, keeping its symmetry, and wasn't tested for distortions or unstable vibrations. Its cell is converged to about 0.3% by its stress, with any steps made between relaxations in fixed cells.", "The space group and the ground state are the bulk crystal's, as are the sizes of the errors in the later notes, though their warnings about the method hold for the layer too.", "The remaining notes are on the crystal's structure and ground state.", "A crystal with this formula and space group has been made, but this one began from another, predicted structure, and needn't have the same arrangement of atoms."], "caution": "Some of these results are doubtful; see the notes after them.", "values": {"exfoliation_energy_meV_per_Å2": 12.0, "exfoliation_energy_meV_per_atom": 70, "exfoliation_energy_from_a_better_stacking_meV_per_Å2": 26.8, "layer_band_gap_eV": 1.84, "layer_gap_is_direct": false, "layer_least_direct_gap_eV": 2.14, "layer_valence_top_at": "a point 0.3 of the way from Γ to X", "layer_conduction_bottom_at": "a point 0.7 of the way from Γ to Y", "layer_band_gap_hse06_eV": 2.15, "layer_band_gap_with_spin_orbit_eV": 1.79, "layer_ionisation_energy_eV": 5.19, "layer_electron_affinity_eV": 3.34, "layer_magnetic_order": "none", "layer_thickness_between_outermost_nuclei_Å": 2.19, "layer_strain_when_freed_percent": {"least": -0.2, "greatest": 0.1}, "layer_spacing_in_the_crystal_Å": 5.74, "shortest_contact_between_layers_Å": 3.84}, "structure": {"free_layer": {"layer_group_in_its_standard_setting": "pmmn", "cell": {"a": 3.848, "b": 6.041, "gamma": 90.0}, "columns": ["element", "x", "y", "height_Å"], "atoms": [["Sn", 0.75, 0.75, -1.095], ["Sn", 0.25, 0.25, 1.095], ["Se", 0.75, 0.25, -0.789], ["Se", 0.25, 0.75, 0.789]], "relaxed_in": "r²SCAN+rVV10"}, "bulk_crystal": {"cell": {"a": 3.854, "b": 11.49, "c": 6.038}, "sites": [["Sn", "4c", 0, 0.1563, 0.25], ["Se", "4c", 0, 0.8217, 0.25]], "relaxed_in": "r²SCAN+rVV10", "starting_structure": "a calculated one from the Materials Project"}}, "ground_state": {"method": "r²SCAN+rVV10", "program": "dft", "energy_above_hull_meV_per_atom": 128, "magnetic_order": "none"}, "notes_on_the_results": {"notes": ["By an estimate from runs of rigid layers, the crystal would gain 14.8 meV/Å² by sliding its layers to another stacking.", "Where the edges lie is less sure than the gap, since other valleys may come close.", "In HSE06, by the DFT code, at the same positions and without spin–orbit coupling, the layer's gap is 2.15 eV, indirect by 0.31 eV. The crystal's gap in HSE06 is 0.78 eV.", "In the DFT code's r²SCAN+rVV10, the layer's gap is 1.79 eV with spin–orbit coupling and 1.84 eV without.", "The shortest contact between the crystal's layers is Sn–Se, which may be partly a chemical bond, unlike those in the van der Waals crystals of our tests.", "The remaining notes are on the crystal's structure and ground state.", "The crystal lies 128 meV per atom above another structure of this formula, one from the Materials Project in space group Pnma.", "In r²SCAN+rVV10, a gap as narrow as this crystal's is often half the real one, or less."]}, "run_times": {"this_property": ["r²SCAN+rVV10 single point, 39 runs (4 atoms): from 4 s (16 k-points, cell with vacuum) to 12 s (280 k-points) on 4 vCPUs (AMD EPYC), summing to 5.7 min.", "r²SCAN+rVV10 relaxation in a fixed cell, 4 runs (4 atoms, 40 k-points, cell with vacuum): from 7 s to 8 s (both of those: 4 steps) on 4 vCPUs (AMD EPYC), summing to 31 s.", "r²SCAN+rVV10 single point with band energies, 12 runs (4 atoms, 24 k-points, cell with vacuum): from 5 s (bands at 14 k-points) to 13 s (bands at 88 k-points) on 4 vCPUs (AMD EPYC), summing to 1.7 min.", "HSE06 single point with band energies, 2 runs (4 atoms): 10 s (144 k-points, bands at 4 k-points) and 18 s (24 k-points, bands at 8 k-points) on 16 vCPUs.", "r²SCAN+rVV10+SOC single point with band energies (4 atoms, 16 k-points, bands at 15 k-points, cell with vacuum): 10 s on 16 vCPUs (AMD EPYC).", "Together these used 42 vCPU-minutes."]}}